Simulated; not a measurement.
{"formula": "La3Pd7Ge4", "space_group": "C2/m", "property": "relaxed structure and formation energy", "method": {"name": "r²SCAN", "program": "dft", "known_error": "On alloys and other crystals with few anions or none in our tests, it missed measured formation enthalpies by 0.05 eV per atom and volumes by 1.5% on average. Its competing phases and elements may have used any of our builds. Put on one zero, their energies agreed within 0.13 meV per atom in nine of ten, but about one magnetic run in fifty ended in another state."}, "notes": ["A learned potential took the relaxation's first steps, and DFT finished it. No distortion of lower symmetry was looked for, except any that an order of spins or orbitals brings, so the crystal may be unstable against one.", "The hull is built from a list of measured and predicted phases of these elements, in the same method. Most of those were relaxed by a learned potential and then loosely by DFT, which in a few left the potential's cell as it was.", "In our tests the cohesive energies of 22 transition metals missed by 0.4 eV per atom on average, and a compound carries its elements' errors in proportion.", "The states at the Fermi level are averaged over about 0.1 eV.", "A label such as La1 counts that element's sites, in the structure's order.", "The formation energy is relative to double hcp La, fcc Pd (ferromagnetic in r²SCAN, unlike the real metal; the moments lower that metal by about 10 meV per Pd atom) and diamond Ge.", "Our list of phases has no other structure of this formula, so none was compared."], "values": {"formation_energy_eV_per_atom": -0.847, "energy_above_hull_meV_per_atom": 34, "cohesive_energy_eV_per_atom": 4.85, "band_gap_eV": 0.0, "states_at_fermi_level_per_eV_per_atom": 0.48, "unenhanced_sommerfeld_coefficient_mJ_per_K2_per_mol_of_atoms": 1.14, "density_g_per_cm3": 8.97, "volume_Å3_per_atom": 19.21, "magnetic_order": "none", "dimensions_of_bonding": 3, "is_polar": false, "nearest_neighbours_Å": {"Pd–Ge": 2.53, "La–Pd": 3.09, "La–Ge": 3.1}, "neighbours": {"La1": "6 Ge (2 at 3.10 and 4 at 3.21 Å) and 10 Pd (4 at 3.34, 2 at 3.35 and 4 at 3.64 Å)", "La2": "10 Pd at 3.09 to 3.38 Å and 4 Ge (2 at 3.13 and 2 at 3.14 Å)", "Pd1": "2 Ge at 2.59 Å (180° apart), 4 La at 3.09 Å and 6 Pd (4 at 3.11 and 2 at 3.27 Å)", "Pd2": "3 Ge (2 at 2.53 and 1 at 2.56 Å), 5 Pd (2 at 2.96, 2 at 2.99 and 1 at 3.27 Å) and 4 La (1 at 3.15, 2 at 3.17 and 1 at 3.35 Å)", "Pd3": "4 Ge (1 at 2.61 and 3 at 2.66 Å), 3 Pd (1 at 2.85 and 2 at 3.08 Å) and 5 La (2 at 3.18, 1 at 3.38 and 2 at 3.64 Å)", "Pd4": "3 Ge (1 at 2.56 and 2 at 2.61 Å), 5 Pd (1 at 2.85, 2 at 2.99 and 2 at 3.11 Å) and 4 La (1 at 3.15, 1 at 3.31 and 2 at 3.34 Å)", "Ge1": "6 Pd (1 at 2.59, 3 at 2.61 and 2 at 2.66 Å) and 3 La (1 at 3.10 and 2 at 3.13 Å)", "Ge2": "5 Pd (2 at 2.53, 2 at 2.56 and 1 at 2.66 Å) and 4 La (2 at 3.14 and 2 at 3.21 Å) [1 more La at 3.78 Å]"}, "lowest_mixture_of_other_formulas": [{"formula": "LaPd3Ge2", "space_group": "C2/m", "share_of_atoms": 0.388, "formation_energy_eV_per_atom": -0.835, "structure_is_from": "Alexandria"}, {"formula": "La2Pd3Ge3", "space_group": "Pmmn", "share_of_atoms": 0.381, "formation_energy_eV_per_atom": -0.944, "structure_is_by_analogy": true}, {"formula": "La4Pd12Ge", "space_group": "Im-3m", "share_of_atoms": 0.231, "formation_energy_eV_per_atom": -0.857, "structure_is_by_analogy": true}], "energy_above_that_mixture_meV_per_atom": 34}, "structure": {"cell": {"a": 16.246, "b": 4.197, "c": 9.779, "beta": 126.22}, "sites": [["La", "2a", 0, 0, 0], ["La", "4i", 0.3268, 0, 0.3314], ["Pd", "2c", 0, 0, 0.5], ["Pd", "4i", 0.1702, 0, 0.4226], ["Pd", "4i", 0.3053, 0, 0.9662], ["Pd", "4i", 0.4925, 0, 0.727], ["Ge", "4i", 0.11, 0, 0.8277], ["Ge", "4i", 0.3348, 0, 0.7261]], "relaxed_in": "r²SCAN", "before_relaxation": {"source": "a calculated one from the Alexandria database", "space_group": "C2/m", "cell": {"a": 16.263, "b": 4.214, "c": 9.818, "beta": 125.99}, "sites": [["La", "2a", 0, 0, 0], ["La", "4i", 0.3259, 0, 0.3307], ["Pd", "2c", 0, 0, 0.5], ["Pd", "4i", 0.1692, 0, 0.4237], ["Pd", "4i", 0.3064, 0, 0.9667], ["Pd", "4i", 0.4923, 0, 0.7239], ["Ge", "4i", 0.11, 0, 0.8276], ["Ge", "4i", 0.3356, 0, 0.7282]]}}, "notes_on_the_results": {"notes": ["The relaxed crystal is itself among the listed phases, one from Alexandria.", "No lower state came from starting with parallel or opposed spins."]}, "run_times": {"relaxation_and_ground_state": ["The learned potential PET-MAD, first guess at the structure, which DFT may not use (14 atoms): 33 s on 4 vCPUs (AMD EPYC).", "r²SCAN single point, 2 runs (14 atoms): 20 s (135 k-points, light settings) and 26 s (40 k-points, spin-polarised) on 4 vCPUs (AMD EPYC).", "r²SCAN single point, 10 runs (14 atoms): from 12 s to 21 s (both of those: 135 k-points, spin-polarised, light settings) on 16 vCPUs, summing to 2.7 min.", "r²SCAN relaxation (14 atoms, 135 k-points, 6 steps): 21 s on 16 vCPUs (AMD EPYC).", "r²SCAN single point with band energies (14 atoms, 160 k-points, bands at 241 k-points): 31 s on 16 vCPUs (AMD EPYC).", "Together these used 62 vCPU-minutes."]}}